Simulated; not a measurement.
{"what": "the N 1s, O 1s and In 3d XPS lines at a defect", "defect": "N in place of O", "passivant": "H", "place": "5.5 Å into the amorphous In₂O₃ from interface 1, amorphous In₂O₃ under amorphous HfO₂", "stack": "amorphous HfO₂ on amorphous In₂O₃", "model": "The clean cell has 250 atoms and is 11.0 × 11.0 Å in the plane. It repeats 14 Å of amorphous In₂O₃ and 12 Å of amorphous HfO₂, with no vacuum. The periodic stack has 14 Å of amorphous In₂O₃ and 12 Å of amorphous HfO₂, with two abrupt interfaces and no hydrogen. Both glasses were melted and quenched together, with walls to keep their cations from mixing, on the learned potential NEP89, and then annealed on the learned potential PET-MAD, while a restraint kept the layers from polarising along the normal. This one was chosen from 8 that r²SCAN relaxed, by their energies, gaps, built-in fields and odd coordinations. r²SCAN aged it by keeping whichever of 420 local disturbances lowered it without ordering the glass further, and relaxed its atoms and its period at a fixed area. It is one model of many possible local structures.", "method": "XPS binding energies by ΔSCF in VASP 6.6.1, with plane waves to 420 eV and PAW potentials, in the screened hybrid HSE06, the meta-GGA r²SCAN and the GGA PBEsol, each self-consistent. A binding energy is the total energy with one core electron taken from one atom, less the ground state's, with the atoms held. The valence electrons relax about the hole. The hole is spherical and has no spin, and the other core electrons are frozen, so there are no multiplets, spin–orbit splittings, satellites or widths. The structures were relaxed beforehand in our DFT code's HSE06. The runs have the one k-point (¼, ¼, ¼). The electron leaves the cell, and the hole's periodic images are removed by this study's own solution of Komsa and Pasquarello's model, with the layers' calculated optical permittivities. That leaves a lone hole at its nearest interface, with the thick layer on each side going on for ever, and with any layer of under 8.5 Å between them as it is. No layer has free carriers. The defect has the lowest form that a search found near its site, from starts that were built by rule or proposed by learned potentials. It's named as it was built, and its bonds show what it became. Only a few of the added and near atoms have a hole. Most near ones were picked for a bond to an added atom or for the largest change of their potential in our DFT code, so they aren't typical. Each charge has the spin that a search for lower electronic states found in our DFT code, and keeps it with the hole. Of the charges that stayed at the defect, those given are up to three that HSE06 has lowest as the Fermi level crosses the upper half of the gap of amorphous In₂O₃, with the one at its top, and the neutral one of a bare O vacancy. None under −4 was tried, and those over +4 only for some impurities and added protons. The defect's own images are removed by that model too, with static permittivities, and its cell is lined up with the clean stack at the far atoms. The PAW files are H, Hf_sv_GW, In_d, N and O. VASP's warning from BRMIX comes once, as a charged cell's run starts from neutral atoms' densities, and is harmless there. Where mixing didn't settle, a run went on by direct minimisation, and any error from FEXCP is that first try's.", "known_errors": "Against measurements, this study's HSE06 values (r²SCAN's at metals) were off on average by 0.32 eV (28.4%) in 55 shifts of atoms at interfaces or defects (with the right sign in 50 of the 51 of 0.3 eV or more), 0.33 eV (12.1%) in 16 shifts between layers (with the right sign in 16 of the 16 of 0.3 eV or more) and 0.42 eV (42% of a typical shift of 1 eV) in 38 lines counted from another element's or from a metal's Fermi level. Our marks are 25% with nine right signs in ten for each of the first two groups, and 0.5 eV for the third. By those, the first misses. Without GeO₂'s values, whose miss led us to change Ge's PAW file, the first group was 0.29 eV (26.6%) off, and the first misses. 49 more measured values have no calculated one. A measured peak's assignment to a bonding is itself often inferred, and some were measured on another shell, as Ga's and Ge's 3d. Of the shifts in the first two groups, O's 12 were 0.50 eV (32.1%) off; In's 2 were 0.20 eV (41%) off, too small. As a test of the frozen core, HSE06's shifts between gas molecules were set against all-electron ΔSCF in PySCF: N 1s was, on average over 5 shifts, 0.07 eV (2%) off; O 1s was, on average over 15 shifts, 0.02 eV (1%) off; In 3d was, in one shift, within 0.01 eV (1%). In r²SCAN, a cell of twice the area moved six shifts in three clean stacks by up to 0.04 eV (4% of a shift of 1 eV), and a 4 × 4 mesh of k-points by up to 0.01. A shift between two layers includes this model's interface dipole. Its error can only be judged from the band offsets, which have the functional's own error too. Over this study's defects the size checks average 0.02, 0.03 and 0.07 eV at charges 0, ±1 and ±2 (about 9, 3 and 6% of the initial-state changes), though far-reaching forms have none. At ±3 and ±4, where few have one, the correction for the defect's images averages 0.4 eV (25%). No higher charge has one, so those are the least sure. ", "notes": ["With the defect in charge +6, N251 lies 2.7 Å from the site of O86, on which it was put; 83 bonds beyond the defect's own atoms have formed or broken, so the changes include a rearrangement of the stack; the far atoms' levels scatter by up to 0.16 eV about the model of its charge (16% of a shift of 1 eV), so the correction and line-up that all its values share are less sure. ", "No value is given where it wasn't run, as r²SCAN's hole had drawn electrons into an empty level. That is so in HSE06 for N251 in charge +6.", "No value is given where the hole pulls an empty level under the filled ones, and draws electrons into it, which sudden photoemission need not do. That is so in r²SCAN and PBEsol for N251 in charge +6."], "conventions": "A shift is positive where the binding energy is higher, and counts from a layer's mean line in the clean stack: O 1s and In 3d from that of the amorphous In₂O₃. A mean line is that of the layer's regular inner atoms, with their mean initial state and the mean screening of up to three of them. A shift's initial-state part is that of the core's Kohn–Sham level in the ground state, and its final-state part is the rest, which comes from how the hole is screened. Each binding energy is calculated as a difference from the same line in a gas, and put on an absolute scale by the measured N 1s at 405.56 eV in NH₃ (as given in Huang, J. Chem. Theory Comput., 20, 7990, 2024) and O 1s at 539.9 eV in H₂O (as given in Huang, J. Chem. Theory Comput., 20, 7990, 2024). A shift uses no measured value. The valence edge of amorphous In₂O₃ is its bulk's, at the layer's middle in the clean stack, in each functional's own bands, and a crystal's includes spin–orbit coupling. Its distance from this cell's last filled level is our DFT code's, with r²SCAN's for PBEsol. A measurement from the Fermi level is higher by that level's height over the edge. An IAO charge is an atom's charge in our DFT code's intrinsic atomic orbitals, in HSE06, without the hole. Atoms keep their numbers in the clean stack. A depth counts from the plane that divides two layers, which an interface's own atoms can lie on either side of. Interface 1 is amorphous In₂O₃ under amorphous HfO₂. Interface 2 is amorphous In₂O₃ over amorphous HfO₂. Added atoms follow the last. A change is an atom's binding energy with the defect, less its own in the clean stack. Places in Å count from the defect's centre, with z across the layers. In the model of the images the defect is three Gaussian charges of either sign, at that centre and 4 Å above and below it, which add up to its own and are fitted to the far atoms' levels.", "mean_lines_of_the_clean_stack": [{"line": "In 3d", "layer": "amorphous In₂O₃", "inner_atoms": 30, "of_which_a_hole_counts_in_the_mean": 3, "shift_eV": "the zero", "In 3d binding energy from the valence edge of amorphous In₂O₃, less that of gaseous InCl₃ from the vacuum, eV": {"HSE06": -11.24, "r²SCAN": -10.57, "PBEsol": -10.33}, "standard_deviation_of_their_initial_state_shifts_in_PBEsol_eV": 0.19, "slope_of_the_layer's_initial_state_shifts_along_z_in_PBEsol_eV_per_nm": -0.18, "part of the line that is screening by the other layers, in the continuum model, eV": 0.0}, {"line": "O 1s", "layer": "amorphous In₂O₃", "inner_atoms": 43, "of_which_a_hole_counts_in_the_mean": 3, "shift_eV": "the zero", "O 1s binding energy from the valence edge of amorphous In₂O₃, eV": {"HSE06": 527.44, "r²SCAN": 528.15, "PBEsol": 528.51}, "standard_deviation_of_their_initial_state_shifts_in_PBEsol_eV": 0.33, "slope_of_the_layer's_initial_state_shifts_along_z_in_PBEsol_eV_per_nm": -0.18, "part of the line that is screening by the other layers, in the continuum model, eV": 0.0}, {"line": "O 1s", "layer": "amorphous HfO₂", "inner_atoms": 40, "of_which_a_hole_counts_in_the_mean": 3, "shift_eV": {"HSE06": 0.18, "r²SCAN": 0.19, "PBEsol": 0.23}, "O 1s binding energy from the valence edge of amorphous In₂O₃, eV": {"HSE06": 527.63, "r²SCAN": 528.35, "PBEsol": 528.74}, "standard_deviation_of_their_initial_state_shifts_in_PBEsol_eV": 0.23, "slope_of_the_layer's_initial_state_shifts_along_z_in_PBEsol_eV_per_nm": 0.0, "part of the line that is screening by the other layers, in the continuum model, eV": 0.0}], "the_same_atoms_in_the_clean_stack": [{"atom": "O226", "place": "5.6 Å into the amorphous In₂O₃ from interface 1", "bonds_angstrom": {"In34": 2.05, "In39": 2.062, "In46": 2.217}, "bond_angles_degrees": [105, 107, 132], "iao_charge": -0.82, "O 1s shift, eV": {"HSE06": -0.49, "r²SCAN": -0.48, "PBEsol": -0.47}, "parts_of_PBEsol's_shift_eV": {"initial_state": -0.48, "final_state": 0.01}}, {"atom": "In52", "place": "6.1 Å into the amorphous In₂O₃ from interface 2", "bonds_angstrom": {"O99": 2.151, "O66": 2.172, "O71": 2.2, "O83": 2.213, "O86": 2.213, "O233": 2.225}, "iao_charge": 1.21, "In 3d shift, eV": {"HSE06": -0.01, "r²SCAN": 0.01, "PBEsol": 0.0}, "parts_of_PBEsol's_shift_eV": {"initial_state": 0.0, "final_state": 0.0}}], "with_the_defect": [{"charge": "+6", "net_spin_moment_mu_B": 0, "Fermi levels at which our DFT code's HSE06 has it lowest of the charges that stayed at the defect, in eV over the valence edge of amorphous In₂O₃ where that layer comes nearest, in a gap of 2.04 eV": [0.0], "place": "4.6 Å into the amorphous In₂O₃ from interface 1", "new_bonds_angstrom": {"In2–O216": 2.18, "In4–O121": 2.07, "In4–O122": 2.37, "In5–O89": 2.25, "In5–O104": 2.25, "In5–O112": 2.4, "In6–O195": 2.27, "In11–O61": 2.11, "In11–O83": 2.22, "In12–O128": 2.42, "In13–O174": 2.14, "In14–O248": 2.41, "In16–O54": 2.09, "In22–O75": 2.3, "In22–O85": 2.07, "In23–O67": 2.22, "In23–O78": 2.27, "In28–O100": 2.21, "In28–O248": 2.09, "In30–O69": 2.39, "In30–O90": 2.24, "In33–O92": 2.42, "In34–O64": 2.25, "In35–O101": 2.16, "In38–O126": 2.16, "In39–O194": 2.17, "In41–O85": 2.15, "In41–O240": 2.11, "In43–O110": 2.27, "In44–O111": 2.32, "In44–O117": 2.16, "In49–O54": 2.15, "In49–O127": 2.19, "In50–O125": 2.26, "In50–O240": 2.01, "In51–O61": 2.12, "In51–O127": 2.16, "In51–N251": 2.39, "O69–N251": 1.24, "O128–N251": 1.23, "Hf138–O215": 2.18, "O226–H252": 1.04}, "broken_bonds_angstrom": {"In2–O54": 4.04, "In2–O79": 2.68, "In4–O69": 4.05, "In5–O61": 3.86, "In5–O128": 4.03, "In7–O85": 4.74, "In9–O53": 2.77, "In11–O121": 3.64, "In11–O128": 4.15, "In12–O61": 3.89, "In13–O90": 3.09, "In14–O54": 4.16, "In15–O111": 3.32, "In16–O240": 3.73, "In17–O126": 2.81, "In19–O101": 3.57, "In20–O117": 2.97, "In22–O69": 6.1, "In23–O111": 3.24, "In23–O117": 3.01, "In24–O61": 4.17, "In24–O174": 3.01, "In28–O67": 4.3, "In28–O122": 4.34, "In30–O128": 2.54, "In32–O83": 3.18, "In34–O85": 3.77, "In35–O216": 2.54, "In37–O240": 5.51, "In39–O97": 3.34, "In39–O125": 3.97, "In41–O69": 4.37, "In42–O248": 3.79, "In43–O62": 3.31, "In43–O100": 3.06, "In44–O112": 3.25, "In44–O239": 2.59, "In45–O223": 3.18, "In49–O69": 5.65, "In49–O194": 3.92, "In50–O127": 3.6, "In50–O194": 4.65, "In51–O121": 4.15, "In51–O128": 3.15, "Hf169–O183": 2.91}, "atoms_with_a_hole": [{"atom": "N251", "which": "added", "place": "5.0 Å into the amorphous In₂O₃ from interface 1", "bonds_angstrom": {"O128": 1.229, "O69": 1.237, "In51": 2.388}, "bond_angles_degrees": [116, 117, 126], "iao_charge": 0.37}, {"atom": "O226", "which": "bonded to the added H", "place": "5.0 Å into the amorphous In₂O₃ from interface 1", "bonds_angstrom": {"H252": 1.035, "In46": 2.149, "In39": 2.169, "In34": 2.216}, "iao_charge": -0.75, "O 1s shift, eV": {"HSE06": 1.63, "r²SCAN": 1.61, "PBEsol": 1.48}, "parts_of_PBEsol's_shift_eV": {"initial_state": 0.94, "final_state": 0.54}, "change_eV": {"HSE06": 2.11, "r²SCAN": 2.09, "PBEsol": 1.95}, "parts_of_PBEsol's_change_eV": {"initial_state": 1.42, "final_state": 0.53}}, {"atom": "In52", "which": "4.7 Å from the defect's centre", "place": "6.1 Å into the amorphous In₂O₃ from interface 2", "bonds_angstrom": {"O71": 2.13, "O66": 2.144, "O99": 2.154, "O83": 2.213, "O233": 2.229}, "iao_charge": 1.27, "In 3d shift, eV": {"HSE06": 1.26, "r²SCAN": 1.2, "PBEsol": 1.1}, "parts_of_PBEsol's_shift_eV": {"initial_state": 1.16, "final_state": -0.06}, "change_eV": {"HSE06": 1.27, "r²SCAN": 1.19, "PBEsol": 1.1}, "parts_of_PBEsol's_change_eV": {"initial_state": 1.16, "final_state": -0.06}}], "near_atoms_angstrom": {"O128": [0.63, 1.21, 0.73], "H252": [-0.67, -1.49, 0.46], "N251": [0.67, 1.49, -0.46], "O226": [-1.23, -1.62, -0.4], "O111": [1.77, -1.1, -0.57], "O220": [-0.21, -1.49, 1.8], "In12": [1.8, -0.76, 1.49], "O69": [-0.12, 2.35, -0.85], "O217": [-2.19, 0.94, 1.04], "In39": [-0.14, -1.5, -2.27], "In34": [-2.82, -0.1, -0.68], "In51": [2.46, 0.56, -1.74], "In3": [-1.77, -0.39, 2.6], "In30": [-1.34, 2.75, 1.17], "O61": [3.4, 2.09, -0.61], "In46": [-2.61, -3.08, 0.36], "O120": [-3.21, -1.73, 1.87], "O83": [1.92, 2.2, -3.07], "In21": [0.12, -3.5, 2.42], "In52": [-0.06, 3.12, -3.48]}, "PBEsol's initial-state changes of the near atoms' lines, with no hole, eV": {"O128 1s": 3.01, "O226 1s": 1.42, "O111 1s": 0.97, "O220 1s": 1.09, "In12 3d": 1.11, "O69 1s": 3.0, "O217 1s": 0.89, "In39 3d": 1.05, "In34 3d": 1.06, "In51 3d": 0.53, "In3 3d": 0.61, "In30 3d": 0.75, "O61 1s": 1.19, "In46 3d": 0.59, "O120 1s": 0.43, "O83 1s": 0.83, "In21 3d": 0.9}}], "agreement_of_the_functionals_on_the_changes": {"margin": 0.1, "all methods": {"on_each_atom's_sign": {"agree": 2, "disagree": 0}, "on_each_pair's_order": {"agree": 1, "disagree": 0}}, "r²SCAN against HSE06": {"on_each_atom's_sign": {"agree": 2, "disagree": 0}, "on_each_pair's_order": {"agree": 1, "disagree": 0}, "mean_difference": -0.05, "mean_absolute_difference_as_percent_of_the_mean_size": 3.0, "mean_absolute_difference_in_changes_between_atoms_as_percent_of_their_mean_size": 7.1}, "PBEsol against HSE06": {"on_each_atom's_sign": {"agree": 2, "disagree": 0}, "on_each_pair's_order": {"agree": 1, "disagree": 0}, "mean_difference": -0.165, "mean_absolute_difference_as_percent_of_the_mean_size": 9.8, "mean_absolute_difference_in_changes_between_atoms_as_percent_of_their_mean_size": 1.2}}, "median minutes for one hole on 32 CPUs, with each functional starting from the last one's orbitals": {"PBEsol": 7.2, "r²SCAN": 6.7, "HSE06": 53.4}, "run_times": ["single points of the ground state in VASP, in PBEsol, then r²SCAN, then HSE06, 2 runs (250 to 251 atoms): 4,957 to 10,341 s each on 32 vCPUs (AMD EPYC, Intel Xeon).", "single points with a core hole in VASP, in PBEsol, then r²SCAN, then HSE06, 13 runs (250 to 251 atoms): 3,056 to 7,631 s each on 32 vCPUs (AMD EPYC, Intel Xeon).", "single points with a core hole in VASP, in PBEsol, then r²SCAN (251 atoms): 3,118 s on 32 vCPUs (AMD EPYC)."]}